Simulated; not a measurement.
{"formula": "Ce2Co12P7", "space_group": "P-6", "property": "a calculation that gave no result", "of": {"calculation": "small strains"}, "method": {"name": "small strains, for the crystal as relaxed in r²SCAN", "program": "The DFT code for the ground state"}, "notes": ["The remaining notes are on the crystal's structure and ground state.", "r²SCAN leaves the 4f electron of trivalent Ce at the Fermi level, which can make an insulator a metal. A partly filled 4f shell has several states in r²SCAN, and a calculation can end in one that is up to 0.1 eV per atom above the lowest. r²SCAN puts the magnetic metals Cr, Fe and Co too low in energy beside many of their compounds, so one that has been made can seem unstable, most of all where that element is among its competing phases.", "r²SCAN can give a metal moments that are too large, or that the real one lacks, and can choose the wrong order."], "structure": {"cell": {"a": 8.971, "c": 3.64}, "sites": [["Ce", "1a", 0, 0, 0], ["Ce", "1d", "1/3", "2/3", 0.5], ["Co", "3j", 0.1017, 0.3947, 0], ["Co", "3j", 0.3962, 0.211, 0], ["Co", "3k", 0.0453, 0.7661, 0.5], ["Co", "3k", 0.539, 0.1003, 0.5], ["P", "1e", "2/3", "1/3", 0], ["P", "3j", 0.0688, 0.6297, 0], ["P", "3k", 0.2674, 0.0386, 0.5]], "relaxed_in": "r²SCAN", "starting_structure": "a calculated one from the Materials Project"}, "ground_state": {"method": "r²SCAN", "program": "dft", "energy_above_hull_meV_per_atom": 2, "magnetic_order": "ferromagnetic"}, "notes_on_the_results": {"notes": ["A strained cell's calculation didn't finish."]}, "run_times": {"this_calculation": ["r²SCAN relaxation in a fixed cell for the elastic constants, 2 runs (21 atoms, 882 k-points, spin-polarised, 5 steps): 15 to 16 min each on 16 vCPUs (AMD EPYC).", "r²SCAN relaxation in a fixed cell for the elastic constants, unfinished (21 atoms, 882 k-points, spin-polarised): 9.0 h on 16 vCPUs (AMD EPYC).", "Together these used 153 vCPU-hours."]}}